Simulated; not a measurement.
{"formula": "U2FeAl20", "space_group": "I-42m", "property": "orbital make-up of the electronic states", "method": {"name": "r²SCAN, with Löwdin's projections of the states", "program": "our DFT code", "known_error": "In our tests on 61 crystals, our DFT code and VASP agreed within 0.05 eV on a centre and 1 point on a share nine times in ten, but another choice of orbitals often changes a share by 10 to 60% of itself, and typically moves a centre by 0.1 eV, or by 0.3 for an early metal's d and 0.7 for a metal's p."}, "notes": ["Our DFT code projects the states on free atoms' orbitals, made orthogonal by Löwdin's method, and our own script averages over energy, so counts and shares are approximate.", "A shell's centre is the mean energy of the middle 80% of its filled states, over all its element's atoms, and its marks are the means around their 10% and 90% points. Its count includes its share of the bonds, so a formally empty shell has one too.", "Energies are from the Fermi level, and states are counted down to −12 eV, or −17 for U 6d and Al 3p. A shell may have gaps between its marks, so its centre is a mean and needn't be a level. Weight in a distant band can pull a mark far out, and the centre too.", "In reality the 5f states of U are much changed by spin–orbit coupling and by correlation, which are left out, so their figures are only a rough guide.", "Densities of states are of both spins, and are converged to about 5%, except beside narrow peaks and in dips. Those at the Fermi level are averaged over about 0.1 eV, so beside a steep edge they take in its tail.", "The rest of the states lies in shells that aren't named, such as most elements' outer s, or in no orbital, as between the atoms. Most metals' empty p shells aren't projected on, so their neighbours' counts and shares take in part of that weight.", "The d shell of U is wide enough to take in part of the neighbours' states, so its weight in the filled states and at the Fermi level can be too high.", "The remaining notes are on the crystal's structure and ground state.", "r²SCAN puts the magnetic metals Cr, Fe and Co too low in energy beside many of their compounds, so one that has been made can seem unstable, most of all where that element is among its competing phases.", "A partly filled 5f shell has several states in r²SCAN, and a calculation can end in one that is up to 0.1 eV per atom above the lowest, with another gap and another ranking of the magnetic orders. In our tests, r²SCAN's volumes for metals with moments on uranium ran from 4% too small to 7% too large.", "DFT can miss strong correlation in the 5f bands of uranium, so the real states at the Fermi level may be quite different.", "r²SCAN can give a metal moments that are too large, or that the real one lacks, and can choose the wrong order."], "caution": "The crystal's structure or ground state is in some doubt; see the notes after the results.", "values": {"filled_shells": {"U 6d": {"electrons_per_atom": 3.4, "centre_eV": -3.04, "lower_mark_eV": -6.5, "upper_mark_eV": -0.8}, "U 5f": {"electrons_per_atom": 3.0, "centre_eV": -0.71, "lower_mark_eV": -1.8, "upper_mark_eV": -0.2}, "Fe 3d": {"electrons_per_atom": 7.3, "centre_eV": -2.25, "lower_mark_eV": -3.9, "upper_mark_eV": -0.9}, "Al 3p": {"electrons_per_atom": 2.0, "centre_eV": -3.88, "lower_mark_eV": -8.2, "upper_mark_eV": -0.9}}, "states_at_the_fermi_level_per_eV_per_atom": 0.45, "mean_states_per_eV_per_atom_in_ranges_from_the_fermi_level": {"−1.5 to 0 eV": 0.49, "−0.3 to 0 eV": 0.46, "0 to 0.3 eV": 0.45, "0 to 1.5 eV": 0.65}, "shares_at_the_fermi_level_percent": {"Al 3p": 39, "U 5f": 31, "U 6d": 8, "Fe 3d": 7, "the rest": 15}, "states_at_the_fermi_level_per_eV_per_atom_of_its_element": {"U 6d": 0.41, "U 5f": 1.6, "Fe 3d": 0.77, "Al 3p": 0.2}}, "structure": {"cell": {"a": 12.59, "c": 10.115}, "sites": [["U", "8i", 0.1649, 0.1649, 0.2511], ["Fe", "4c", 0, 0.5, 0], ["Al", "4d", 0, 0.5, 0.25], ["Al", "4e", 0, 0, 0.2663], ["Al", "8f", 0.1513, 0, 0], ["Al", "8g", 0.1538, 0, 0.5], ["Al", "8i", 0.2276, 0.2276, 0.523], ["Al", "16j", 0.0705, 0.3422, 0.392], ["Al", "16j", 0.0709, 0.341, 0.1058], ["Al", "16j", 0.0886, 0.2375, 0.7531]], "relaxed_in": "r²SCAN", "starting_structure": "a calculated one from the Materials Project"}, "ground_state": {"method": "r²SCAN", "program": "our DFT code", "energy_above_hull_meV_per_atom": 51, "magnetic_order": "antiferromagnetic"}, "notes_on_the_results": {"notes": ["Within 1.5 eV of the Fermi level the density of states, per eV and atom and averaged over about 0.1 eV, is highest (0.95) at the upper end of that range. Within 1.5 eV of the Fermi level it is lowest (0.36) at −1.25 eV.", "The remaining notes are on the crystal's structure and ground state.", "The ground state's moments on uranium are the spins alone, without the orbital moments that spin–orbit coupling brings. The real moments on uranium, and their order, may be quite different, and in many such metals they vanish."]}, "run_times": {"this_property": ["Our DFT code, r²SCAN single point with density of states (46 atoms, 5×5×5 k-mesh, 9×9×9 k-mesh for the density of states, spin-polarised): 15 min on 16 vCPUs (AMD EPYC)."]}}